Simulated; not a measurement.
{"formula": "Ca4Bi6O13", "space_group": "Amm2", "property": "second-order optical susceptibility", "method": {"name": "r²SCAN perturbation theory to third order, for the electrons at low frequency with the ions held", "program": "The DFT code, with our own scripts for the figures over directions", "known_error": "In our tests on 17 crystals with gaps over 1.5 eV in r²SCAN, a main entry was typically 15% from the one measured with infrared light and at worst 3 times it, in NaNO₂, and small entries were far rougher."}, "notes": ["The response has local fields but no excitons, and keeps r²SCAN's own gap, which is about 2.3 eV on its k-mesh, though a mesh can miss the band edges.", "d is half of χ⁽²⁾, in Voigt's notation with x, y and z along a, b and c. Symmetry, and Kleinman's at low frequency, gives the entries that aren't listed, and all change sign in the inverted crystal.", "A powder's d is Kurtz and Perry's root mean square over orientations, which ignores phase matching. The largest d is a size, without its sign.", "Miller's ratio is the powder's d over the cube of the mean linear susceptibility.", "Where a cation has a lone pair, as Pb, Bi and Sn can, r²SCAN can greatly overstate the polar distortion, as it did in PbTiO₃ and Sn₂P₂S₆.", "The tests that give the known error had no compound of Bi.", "The values leave out spin–orbit coupling.", "The remaining notes are on the crystal's structure and ground state.", "With spin–orbit coupling a gap in r²SCAN is usually too narrow, so it needn't be nearer the real one than the gap without."], "structure": {"cell": {"a": 7.229, "b": 17.476, "c": 5.935}, "sites": [["Ca", "8f", 0.2469, 0.2147, 0], ["Bi", "4c", 0.2722, 0, 0.0705], ["Bi", "4d", 0, 0.1118, 0.5495], ["Bi", "4e", 0.5, 0.1137, 0.5578], ["O", "2a", 0, 0, 0.1677], ["O", "4d", 0, 0.217, 0.7157], ["O", "4e", 0.5, 0.2203, 0.7059], ["O", "8f", 0.2432, 0.1536, 0.3559], ["O", "8f", 0.267, 0.0895, 0.84]], "relaxed_in": "r²SCAN", "starting_structure": "a calculated one from the Alexandria database"}, "values": {"powder_d_pm_per_V": 2.89, "largest_d_with_pump_and_harmonic_polarised_alike_pm_per_V": 5.18, "light_polarised_for_that_d": "at θ = 52° from z and φ = 90° from x", "d_pm_per_V": {"d32": 4.17, "d33": 1.71, "d31": -0.86}, "refractive_indices_for_light_polarised": {"along a": 2.369, "along b": 2.16, "along c": 2.163}, "miller_ratio_pm_per_V": 0.046}, "ground_state": {"method": "r²SCAN", "program": "dft", "energy_above_hull_meV_per_atom": 4, "magnetic_order": "none"}, "notes_on_the_results": {"notes": ["The remaining notes are on the crystal's structure and ground state.", "Without spin–orbit coupling, a wide gap in r²SCAN of an oxide of Bi is typically within about 10% of the measured edge of absorption."]}, "run_times": {"this_property": ["r²SCAN DFPT Raman tensors and χ⁽²⁾ with their ground state (23 atoms, 4×4×4 k-mesh, 448-point k-mesh for the density and further k-points of its own for the field's response): 8.7 min on 16 vCPUs (AMD EPYC)."]}}